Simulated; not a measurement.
{"formula": "Mg30CoCrO32", "space_group": "P4/mmm", "property": "magnetic ground state among collinear orders", "method": {"name": "r²SCAN+U (U = 2.3 eV on Co and 1 eV on Cr)", "program": "dft", "known_error": "On oxides and halides with a U in our tests, it told rightly whether a magnet has a net moment or is an antiferromagnet in 158 of 184, missed measured ordered moments by 0.3 μB on average, and gave an order to 10 of 11 that really have none. Its competing phases and elements may have used any of our builds. Put on one zero, their energies agreed within 0.13 meV per atom in nine of ten, but about one magnetic run in fifty ended in another state."}, "notes": ["The moments are spins alone, and a site's is that within a sphere whose radius is about 0.4 of its atom's shortest bond.", "In our tests on oxides, the gap in r²SCAN with a U missed measured ones by 0.5 eV on average, and was about as often too wide as too narrow."], "caution": "Some of these results are doubtful; see the notes after them.", "values": {"magnetic_order": "ferromagnetic", "kind_of_order_is_decided_in_this_method": false, "net_moment_μB_per_formula_unit": 5.0, "magnetisation_T": 0.098, "site_moments_μB": {"Co": 1.83, "Cr": 2.45}, "list_of_orders": [{"order": "spins opposed in none of the Co–Cr pairs at 4.21 Å and all of the Co–Co pairs at 8.41 Å", "energy_meV_per_magnetic_atom": 0.0}, {"order": "spins opposed in none of the Co–Cr pairs at 4.21 Å and half of the Co–Co pairs at 8.41 Å", "energy_meV_per_magnetic_atom": 0.0}, {"order": "parallel spins", "energy_meV_per_magnetic_atom": 0}, {"order": "spins opposed in all of the Co–Cr pairs at 4.21 Å and half of the Co–Co pairs at 8.41 Å", "energy_meV_per_magnetic_atom": 38}, {"order": "Co opposed to Cr (spins opposed in all of the Co–Cr pairs at 4.21 Å and none of the Co–Co pairs at 8.41 Å)", "energy_meV_per_magnetic_atom": 38}]}, "structure": {"cell": {"a": 8.41, "c": 8.424}, "sites": [["Mg", "1a", 0, 0, 0], ["Mg", "1b", 0, 0, 0.5], ["Mg", "2e", 0, 0.5, 0.5], ["Mg", "2f", 0, 0.5, 0], ["Mg", "4j", 0.252, 0.252, 0], ["Mg", "4k", 0.2492, 0.2492, 0.5], ["Mg", "8s", 0.2503, 0, 0.2488], ["Mg", "8t", 0.2511, 0.5, 0.2452], ["Co", "1c", 0.5, 0.5, 0], ["Cr", "1d", 0.5, 0.5, 0.5], ["O", "2g", 0, 0, 0.2514], ["O", "2h", 0.5, 0.5, 0.2657], ["O", "4i", 0, 0.5, 0.2538], ["O", "4l", 0.2488, 0, 0], ["O", "4m", 0.2512, 0, 0.5], ["O", "4n", 0.2391, 0.5, 0], ["O", "4o", 0.2567, 0.5, 0.5], ["O", "8r", 0.2507, 0.2507, 0.2507]], "relaxed_in": "r²SCAN+U (U = 2.3 eV on Co and 1 eV on Cr)", "starting_structure": "a calculated one from the Materials Project"}, "ground_state": {"method": "r²SCAN+U", "program": "dft", "energy_above_hull_meV_per_atom": 25}, "notes_on_the_results": {"notes": ["By their coarse meshes of k-points, the list's energies can be several meV off.", "The lowest calculated mixture of competing phases rests on the fitted energy of Co, with which that metal's compounds are usually off by 0.1 eV for each of its atoms, and seldom by over 0.3. Alloys and other metal-rich compounds of Co are left out in r²SCAN+U, and one of them might lower the mixture.", "The magnetic order is undecided, since the lowest states are too close to rank with confidence. One of them has opposed spins and no net moment, and the values are for another. The pairs that O bridges at over 140° are Co–O–Cr at 4.21 Å (180°).", "This is the lowest state found from 11 collinear starts. The list's distances and energies, per Co or Cr atom, are from rougher runs with fewer k-points, on the structure relaxed from parallel spins. With the full k-points, and relaxed only where that promised a gain, the best other state lies within 0.1 meV per Co or Cr atom of it. The list leaves out further states, from +17.4 up."]}}